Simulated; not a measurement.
{"formula": "CaCrP2O7", "space_group": "P-1", "property": "orbital make-up of the electronic states", "method": {"name": "r²SCAN+U (U = 1 eV on Cr), with Löwdin's projections of the states", "program": "our DFT code", "known_error": "In our tests on eleven compounds of Cr to Ni, VASP's U, which acts on other orbitals than our DFT code's, gave the d states 1 to 9 points more of the valence edge, in one made the lowest empty state another band's, and moved the d states' centre up by up to 0.4 eV and the anion's p down by up to 0.6 in the five where those were compared, while another choice of orbitals often changes a share by 10 to 60% of itself."}, "notes": ["Our DFT code projects the states on free atoms' orbitals, made orthogonal by Löwdin's method, and our own script averages over energy, so counts and shares are approximate.", "A shell's centre is the mean energy of the middle 80% of its filled states, over all its element's atoms, and its marks are the means around their 10% and 90% points. Its count includes its share of the bonds, so a formally empty shell has one too.", "What a shell has below the lowest energy that is counted, as in the 2s bands of N, O and F, is left out, so its count can be short.", "Energies are from the valence-band top, and states are counted down to −12 eV. A shell may have gaps between its marks, so its centre is a mean and needn't be a level. Weight in a distant band can pull a mark far out, and the centre too.", "The U lowers the filled states of the shell that it acts on and raises the empty ones, so these figures depend on its size.", "The shares of the highest filled and the lowest empty state are means over any states that are degenerate with them. Those within 0.3 eV can differ, since a flatter band nearby can outweigh that state.", "The rest of the states lies in shells that aren't named, such as most elements' outer s, or in no orbital, as between the atoms. Most metals' empty p shells aren't projected on, so their neighbours' counts and shares take in part of that weight.", "The empty d shell of Ca is projected on for the shares, and not for the counts.", "The d shell of Ca is wide enough to take in part of the neighbours' states, so its weight in the filled states can be too high.", "The remaining notes are on the crystal's structure and ground state.", "In our tests on oxides, the gap in r²SCAN with a U missed measured ones by 0.5 eV on average, and was about as often too wide as too narrow.", "r²SCAN+U can choose the wrong magnetic order, or give one to a crystal that really has none."], "caution": "The crystal's structure or ground state is in some doubt; see the notes after the results.", "values": {"filled_shells": {"Cr 3d": {"electrons_per_atom": 4.4, "centre_eV": -1.37, "lower_mark_eV": -5.5, "upper_mark_eV": -0.1}, "P 3p": {"electrons_per_atom": 1.0, "centre_eV": -7.19, "lower_mark_eV": -8.6, "upper_mark_eV": -4.6}, "O 2p": {"electrons_per_atom": 4.9, "centre_eV": -5.06, "lower_mark_eV": -8.1, "upper_mark_eV": -3.0}}, "shares_within_0.3_eV_of_the_valence_band_top_percent": {"Cr 3d": 79, "O 2p": 12, "P 3p": 1, "the rest": 9}, "shares_within_0.3_eV_of_the_conduction_band_bottom_percent": {"Cr 3d": 75, "O 2p": 12, "P 3p": 2, "Ca 3d": 1, "the rest": 10}, "shares_of_the_highest_filled_state_percent": {"Cr 3d": 77, "O 2p": 14, "the rest": 8}, "shares_of_the_lowest_empty_state_percent": {"Cr 3d": 75, "O 2p": 10, "P 3p": 2, "Ca 3d": 1, "the rest": 12}}, "structure": {"cell": {"a": 6.239, "b": 6.467, "c": 7.06, "alpha": 82.68, "beta": 88.43, "gamma": 68.1}, "sites": [["Ca", "2i", 0.2151, 0.2638, 0.3826], ["Cr", "2i", 0.231, 0.8853, 0.8359], ["P", "2i", 0.2639, 0.7747, 0.374], ["P", "2i", 0.332, 0.3491, 0.8821], ["O", "2i", 0.103, 0.9881, 0.2536], ["O", "2i", 0.1459, 0.6206, 0.4586], ["O", "2i", 0.1639, 0.591, 0.8712], ["O", "2i", 0.2476, 0.1985, 0.7831], ["O", "2i", 0.3867, 0.8497, 0.5187], ["O", "2i", 0.4257, 0.2486, 0.0851], ["O", "2i", 0.4479, 0.6308, 0.2345]], "relaxed_in": "r²SCAN+U (U = 1 eV on Cr)", "starting_structure": "a measured one from the Crystallography Open Database"}, "ground_state": {"method": "r²SCAN+U", "program": "our DFT code", "energy_above_hull_meV_per_atom": 15, "magnetic_order": "antiferromagnetic"}, "notes_on_the_results": {"notes": ["The remaining notes are on the crystal's structure and ground state.", "The electrons with a U may settle in several states, and this is the lowest that a search found in this cell."]}, "run_times": {"this_property": ["Our DFT code, r²SCAN+U single point with density of states, 2 runs (44 atoms, 75 k-points, 400-point k-mesh for the density of states, spin-polarised): 4.7 to 5.7 min each on 16 vCPUs (AMD EPYC).", "Of these, the runs added for the analysis of the shells used 91 vCPU-minutes.", "Of these, the runs added for the analysis of the band edges used 74 vCPU-minutes."]}}